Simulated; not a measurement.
{"formula": "CaNi2F6", "space_group": "P-31m", "property": "phonon spectrum", "method": {"name": "harmonic phonons by finite displacements in r²SCAN+U", "program": "The DFT code for the forces and phonopy 4.13 for the interpolation, with our own scripts for the force constants and sums", "known_error": "In our tests of r²SCAN on magnetic insulators, mostly with a U, the highest optical frequency at Γ, without any longitudinal shift, was typically 1% from the measured one and at worst 35% (17 crystals), and the entropy, which lacks the spins' part, up to 22% too low (4)."}, "notes": ["The force constants are from frozen waves at 8 distinct wavevectors, on a superlattice that is at least 14 Å across.", "The LO–TO splitting is from Born charges and ε∞ found by perturbation theory with PBEsol+U, on the crystal as relaxed in PBEsol+U, with a U of 6.2 eV on Ni, so the longitudinal modes and the highest frequency are less sure than the rest.", "The optical frequencies at Γ are without the shift of the longitudinal modes.", "The sums over the modes are given whether or not the crystal survives to each temperature, and leave out anharmonicity, thermal expansion and the spins' part.", "An instability between the calculated wavevectors could be missed, as could a weak one to a uniform strain.", "The Debye temperature is that of a Debye spectrum with the same mean frequency, and can lie far from the usual one, which rests on the sound waves.", "The dispersion's lines are in the reciprocal axes of the conventional cell, and run from Γ up to the wave that doubles the primitive cell. A point with * is interpolated, which is least sure for the lowest branches, and can make a real mode imaginary. At ζ = 0 the longitudinal modes have their shift for that direction.", "The remaining notes are on the crystal's structure and ground state.", "In our tests on five chlorides and bromides, the gap in r²SCAN with a U was up to 1.5 eV too narrow. We have tested no fluoride, whose gap may be several eV too narrow.", "r²SCAN+U can choose the wrong magnetic order, or give one to a crystal that really has none."], "caution": "The crystal's structure or ground state is in some doubt; see the notes after the results.", "structure": {"cell": {"a": 5.188, "c": 4.902}, "sites": [["Ca", "1a", 0, 0, 0], ["Ni", "2d", "1/3", "2/3", 0.5], ["F", "6k", 0.3525, 0, 0.2765]], "relaxed_in": "r²SCAN+U (U = 2.4 eV on Ni)", "starting_structure": "a calculated one from the Alexandria database"}, "values": {"has_imaginary_modes": false, "highest_frequency_cm-1": 519, "optical_frequencies_at_gamma_cm-1": [137, 158, 163, 163, 196, 196, 224, 224, 244, 261, 261, 293, 312, 312, 352, 352, 365, 378, 378, 399, 422, 425, 425, 473], "highest_longitudinal_frequency_at_gamma_cm-1": 519, "frequencies_at_zone_boundary_cm-1": {"L": [65, 81, 108, 132, 141, 159, 160, 166, 188, 205, 218, 237, 268, 294, 303, 305, 317, 356, 362, 370, 393, 404, 404, 415, 456, 456, 458], "M": [71, 90, 119, 128, 139, 157, 167, 178, 204, 207, 215, 248, 249, 262, 298, 309, 311, 343, 369, 372, 390, 394, 408, 427, 449, 481, 483], "A": [92, 92, 110, 134, 134, 167, 178, 178, 222, 222, 223, 234, 247, 269, 269, 313, 313, 343, 343, 369, 382, 382, 416, 428, 428, 499, 500]}, "dispersion_cm-1": {"(ζ, 0, 0)": {"ζ = 0": [0, 0, 0, 137, 158, 163, 163, 196, 214, 224, 231, 244, 261, 261, 293, 312, 312, 352, 353, 365, 378, 399, 422, 425, 425, 473, 511], "ζ = 1/4*": [46, 63, 106, 127, 146, 162, 174, 177, 185, 219, 224, 240, 268, 276, 291, 311, 313, 340, 359, 371, 384, 397, 417, 426, 436, 471, 503], "ζ = 1/2": [71, 90, 119, 128, 139, 157, 167, 178, 204, 207, 215, 248, 249, 262, 298, 309, 311, 343, 369, 372, 390, 394, 408, 427, 449, 481, 483]}, "(ζ, ζ, 0)": {"ζ = 0": [0, 0, 0, 137, 158, 163, 163, 196, 214, 224, 231, 244, 261, 261, 293, 312, 312, 352, 353, 365, 378, 399, 422, 425, 425, 473, 511], "ζ = 1/3*": [86, 86, 109, 118, 118, 145, 192, 192, 207, 227, 227, 235, 262, 262, 263, 293, 331, 331, 367, 384, 384, 395, 417, 417, 470, 470, 478], "ζ = 1/2": [71, 90, 119, 128, 139, 157, 167, 178, 204, 207, 215, 248, 249, 262, 298, 309, 311, 343, 369, 372, 390, 394, 408, 427, 449, 481, 483]}, "(0, 0, ζ)": {"ζ = 0": [0, 0, 0, 158, 163, 163, 163, 196, 196, 224, 224, 244, 261, 261, 303, 312, 312, 352, 352, 365, 378, 378, 422, 425, 425, 473, 519], "ζ = 1/4*": [58, 58, 77, 150, 150, 162, 186, 195, 195, 217, 217, 235, 267, 267, 287, 309, 309, 348, 348, 367, 381, 381, 420, 426, 426, 481, 513], "ζ = 1/2": [92, 92, 110, 134, 134, 167, 178, 178, 222, 222, 223, 234, 247, 269, 269, 313, 313, 343, 343, 369, 382, 382, 416, 428, 428, 499, 500]}}, "density_of_states": {"bin_width_cm-1": 40, "percent_of_modes": [0, 4, 7, 11, 11, 10, 8, 10, 7, 13, 9, 7, 3]}, "mean_frequency_cm-1": 276, "mean_frequency_by_element_cm-1": {"Ca": 227, "Ni": 238, "F": 296}, "debye_temperature_of_the_mean_frequency_K": 529, "widest_gap_cm-1": 0, "zero_point_energy_meV_per_atom": 51.3, "vibrational_free_energy_meV_per_atom": {"50 K": 51, "100 K": 49, "200 K": 38, "298 K": 19, "600 K": -80, "1000 K": -269}, "vibrational_entropy_J_per_K_mol_atoms": {"50 K": 1.4, "100 K": 5.6, "200 K": 15.1, "298 K": 23.0, "600 K": 38.9, "1000 K": 51.3}, "isochoric_heat_capacity_J_per_K_mol_atoms": {"50 K": 3.3, "100 K": 9.5, "200 K": 17.8, "298 K": 21.2, "600 K": 23.9, "1000 K": 24.6}, "isochoric_specific_heat_at_298_K_J_per_g_K": 0.702, "mean_on_site_force_constant_N_per_m": {"Ca": 140, "Ni": 248, "F": 115}, "rms_displacement_along_one_axis_at_298_K_Å": {"Ca": 0.087, "Ni": 0.084, "F": 0.108}, "rms_displacement_along_one_axis_at_0_K_Å": {"Ca": 0.048, "Ni": 0.042, "F": 0.063}, "rms_displacement_by_axis_at_298_K_Å": {"Ca": {"c": 0.08, "perpendicular to c": 0.09}, "Ni": {"c": 0.093, "perpendicular to c": 0.079}, "F": {"c": 0.115, "perpendicular to c": 0.105}}}, "ground_state": {"method": "r²SCAN+U", "program": "dft", "energy_above_hull_meV_per_atom": 15, "magnetic_order": "ferromagnetic", "kind_of_order_is_decided_in_this_method": false}, "notes_on_the_results": {"notes": ["The zone's boundary is listed only where a wave doubles the cell. The softest mode there has 42% of its kinetic energy on Ni, 34% on F and 25% on Ca, and moves the atoms mostly perpendicular to c. Ca moves furthest.", "The spectrum has no gap wider than 6 cm⁻¹.", "The forces are those of its calculated ferromagnetic order at 0 K.", "The remaining notes are on the crystal's structure and ground state.", "The magnetic order is undecided, since the lowest states are too close to rank with confidence.", "The gap depends on the order: in r²SCAN+U and on the same k-points, another state, with opposed spins and no net moment, has a gap that is 0.09 eV wider."]}, "run_times": {"this_property": ["r²SCAN+U single point, 9 runs (9 atoms, 96 k-points, spin-polarised): 9 to 31 s each on 4 vCPUs (AMD EPYC), summing to 3.9 min.", "r²SCAN+U single point, 45 runs (spin-polarised): from 13 s (18 atoms, 48 k-points) to 63 s (54 atoms, 16 k-points) on 16 vCPUs (AMD EPYC), summing to 24 min.", "PBEsol+U single point, 2 runs (9 atoms, spin-polarised): 7 s (96 k-points) and 15 s (392 k-points) on 4 vCPUs (AMD EPYC).", "PBEsol+U relaxation (9 atoms, 96 k-points, spin-polarised, 4 steps): 10 s on 4 vCPUs (AMD EPYC).", "PBEsol+U single point with band energies, 3 runs (9 atoms, 392 k-points, spin-polarised): from 15 s (bands at 12 k-points) to 21 s (bands at 84 k-points) on 4 vCPUs (AMD EPYC), summing to 54 s.", "PBEsol+U DFPT permittivity and Born charges with their ground state (9 atoms, 96 k-points, further k-points of its own for the field's response, spin-polarised): 37 s on 4 vCPUs (AMD EPYC).", "phonopy, phonon spectrum and thermal properties from given force constants (9 atoms): 5 s on 4 vCPUs (AMD EPYC).", "phonopy, phonon density of states from given force constants (9 atoms): 4 s on 4 vCPUs (AMD EPYC).", "phonopy, phonon dispersion from given force constants (9 atoms): 2 s on 4 vCPUs (AMD EPYC).", "Together these used 6.9 vCPU-hours."]}}